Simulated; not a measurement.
{"formula": "AgSb2O6", "space_group": "C2/m", "property": "effective masses", "method": {"name": "r²SCAN without spin–orbit coupling or phonons, as the bare bands' conductivity masses, averaged over each edge's carriers at 300 K", "program": "The DFT code and BoltzTraP2 26.3.1", "known_error": "We have no test on magnets, whose masses depend strongly on the functional."}, "notes": ["A carrier's mass is the harmonic mean over directions.", "The distance to the next band is the least at one k-point, among the states within 0.1 eV of the edge.", "Spin–orbit coupling on its heavy atoms can change the masses markedly.", "The moments are held in their order, which a real crystal may have lost at 300 K. Another order, even of nearly the same energy, can halve or double a heavy mass.", "Values are capped at 50 mₑ. A heavier mass is only rough, and the interpolation's noise can make it far too light.", "The remaining notes are on the crystal's structure and ground state.", "r²SCAN can choose the wrong magnetic order, or give one to a crystal that really has none."], "caution": "Some of these results are doubtful; see the notes after them.", "structure": {"cell": {"a": 5.233, "b": 9.238, "c": 4.783, "beta": 95.48}, "sites": [["Ag", "2a", 0, 0, 0], ["Sb", "4h", 0, 0.3312, 0.5], ["O", "4i", 0.3483, 0, 0.2752], ["O", "8j", 0.2029, 0.183, 0.7258]], "relaxed_in": "r²SCAN", "starting_structure": "a calculated one, made by putting other elements into a structure from the Materials Project or the Crystallography Open Database and relaxing it with the learned potential PET-OMat"}, "values": {"electron_mass_mₑ": 1.5, "electron_masses_by_direction_mₑ": {"at 31° from c": 1.0, "along b": 1.3, "at 31° from the normal to the bc plane": 4.6}, "electron_density_of_states_mass_mₑ": 2.8, "effective_density_of_conduction_states_at_300_K_per_cm3": 1.2e+20, "distance_to_the_next_conduction_band_of_its_spin_eV": 2.22, "hole_mass_mₑ": 1.3, "hole_masses_by_direction_mₑ": {"at 29° from c": 0.78, "along b": 1.0, "at 29° from the normal to the bc plane": "over 50"}, "hole_density_of_states_mass_mₑ": 3.0, "effective_density_of_valence_states_at_300_K_per_cm3": 1.3e+20, "distance_to_the_next_valence_band_of_its_spin_eV": 0.21}, "ground_state": {"method": "r²SCAN", "program": "dft", "energy_above_hull_meV_per_atom": 31, "magnetic_order": "antiferromagnetic", "kind_of_order_is_decided_in_this_method": false}, "notes_on_the_results": {"notes": ["Holes: 0.78 mₑ at 29° from c, 1.03 along b and 59 at 29° from the normal to the bc plane, with a harmonic mean of 1.33. Their density-of-states mass, with all bands and valleys, is 2.98 mₑ. At the edge's own wavevector, the next band of its spin lies 0.29 eV lower. Among the states within 0.1 eV of the edge, that vertical distance falls to about 0.21 eV.", "The gap of these bands, 0.20 eV, is well under HSE06's, 1.46, so their edges may be other states than the real ones, or have other shapes.", "The magnetic cell is twice as large as the crystal's primitive cell. That folds the bands, so the next band can be the same one, brought from another wavevector.", "The remaining notes are on the crystal's structure and ground state.", "The crystal's relaxation began in space group P-31m with 9 atoms in the primitive cell, and didn't keep that symmetry.", "The magnetic order is undecided, since the states that were compared may fill their orbitals differently.", "Against the structure on which the magnetic orders were first compared, the lowest one's relaxation strains the crystal by up to 5.1% and shifts atoms by up to 0.11 Å.", "Without a U, the gap in r²SCAN of a compound with moments on an open d shell can be several times too narrow."]}, "run_times": {"this_property": ["r²SCAN single point with band energies, 5 runs (18 atoms, 600 k-points, spin-polarised): from 35 s (bands at 78 k-points) to 58 s (bands at 320 k-points) on 16 vCPUs (AMD EPYC), summing to 4.0 min.", "BoltzTraP2, band interpolation and Boltzmann transport (18 atoms, 8 bands, 599 irreducible k-points): 8 s on 4 vCPUs (AMD EPYC).", "Together these used 64 vCPU-minutes."]}}